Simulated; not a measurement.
{"series": "The residual resistivity of metals with Cr on sites of the host, about 6 for each 100 of all the crystal's sites", "what_changes": "the host", "about": "These values are gathered from the members' own records, and the series may have further members that aren't given here. A pair of members is compared in the methods that have both. The methods disagree on it if two put it in opposite orders, each by more than any stated margin, and it's otherwise too close to tell if one is within that margin. Signs are counted likewise. A percentage is null where the mean size is within the margin. Agreement between methods doesn't show that they're right.", "quantities": [{"quantity": "the residual resistivity, in µΩ·cm", "methods_and_checks": ["The Kubo–Greenwood formula on plane-wave DFT in VASP, with our own extrapolation from an added scattering rate η to none, in three random supercells of about 200 sites, with their atoms at rest after relaxations by a learned potential and then PBEsol. The cells' scatter leaves a value unsure by several per cent or more, in all the methods alike, so close members' order is unsure. We didn't calculate whether a crystal would hold so much disorder. We compared about 680 of our results with about 3 defects for each 100 sites, in PBEsol, with the dilute limit by another method and program, which they needn't match exactly. In hosts with ample carriers, about 530 defects with no spin gave a median of 0.99 times that limit, with four fifths between 0.78 and 1.22 times, and all between 0.3 and 2.5. Another 70 weak scatterers, whose limit is under 5 µΩ·cm, gave 0.8 to 2.3 times, and 34 that were run with spin 0.2 to 1.9. In semimetals and other hosts with few carriers, 46 gave 0.1 to 3.3 times. That leaves out the cases that we call unresolved and ten whose guests lay in another place, and no larger amount was compared. The functionals share these errors, so their spread is no bound on them. This method narrowly passed its lab check on crystals. r²SCAN (or PBEsol, for three with moments) was off by a factor of 1.32 on average, where our limit for passing is 1.35, against the measured residual resistivities of 21 crystals with 2 to 26% of vacancies or solutes. It gave 0.6 to 1.3 times the measured value, but 3.5 times for one nitride whose perfect crystal is unstable. It put in the right order all ten pairs that differ only in amount, and whose measured values differ by over 20%. None had interstitials or exchanged atoms, and none was of NiAl, TiN, Ru, Mo, Rh or Ir."], "members": [{"member": "Mo (bcc), with 6.0 for each 100 of all its sites", "note": "In PBEsol, r²SCAN and LDA a higher range of η moves the value by over 20%. Its moments began parallel, and its electrons' spins never flip. Unaligned moments or spin–orbit coupling could raise the value. r²SCAN tends to overestimate metals' moments. ", "PBEsol": 1.1, "r²SCAN": 1.3, "LDA": 1.1}, {"member": "W (bcc), with 6.0 for each 100 of all its sites", "note": "In r²SCAN, PBEsol and LDA a higher range of η moves the value by over 20%. Spin–orbit coupling, which these values lack, raised the resistivity of a lone defect of their sort by 54% in our other runs.", "r²SCAN": 2.0, "PBEsol": 1.8, "LDA": 1.8}], "agreement": {"margin": 2.0, "all methods": {"on_each_member's_sign": {"agree": 0, "disagree": 0, "too_close_to_tell": 2}, "on_each_pair's_order": {"agree": 0, "disagree": 0, "too_close_to_tell": 1}}, "r²SCAN against PBEsol": {"on_each_member's_sign": {"agree": 0, "disagree": 0, "too_close_to_tell": 2}, "on_each_pair's_order": {"agree": 0, "disagree": 0, "too_close_to_tell": 1}, "mean_difference": 0.2, "mean_absolute_difference_as_percent_of_the_mean_size": null, "mean_absolute_difference_in_changes_between_members_as_percent_of_their_mean_size": null}, "LDA against PBEsol": {"on_each_member's_sign": {"agree": 0, "disagree": 0, "too_close_to_tell": 2}, "on_each_pair's_order": {"agree": 0, "disagree": 0, "too_close_to_tell": 1}, "mean_difference": 0.0, "mean_absolute_difference_as_percent_of_the_mean_size": null, "mean_absolute_difference_in_changes_between_members_as_percent_of_their_mean_size": null}}}]}